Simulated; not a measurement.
{"formula": "MgNi3B2", "space_group": "P6_422", "property": "dilute substitutional solute", "of": {"solute": "O", "on_the_site_of": "B"}, "method": {"name": "r²SCAN supercell, relaxed in a fixed cell and corrected for its strain", "program": "dft", "known_error": "In pure non-magnetic metals, plain r²SCAN missed 22 measured heats of solution by 0.13 eV on average and up to 0.5, 32 changes of volume by 0.6 Å³ and up to 3.8, with transition metals' the worst, and 18 bindings with a vacancy by 0.07 eV and up to 0.2, and all three heats at saturation were 0.3 to 0.7 eV too high; no compound was checked."}, "notes": ["One atom of O took the place of one of B in a supercell of 72 atoms that repeats every 9.7 Å, and the atoms were relaxed in the fixed cell."], "values": {"replaces": "B", "heat_of_solution_from_its_element_eV": -0.25, "chemical_potential_of_the_replaced_atom_for_that_heat_from_its_element_eV": -0.82, "heat_of_solution_at_saturation_eV": 5.14, "change_of_volume_Å3_per_solute_atom": 5.9}, "structure": {"cell": {"a": 4.843, "c": 8.693}, "sites": [["Mg", "3a", 0, 0, 0], ["Ni", "3d", 0.5, 0, 0.5], ["Ni", "6f", 0.5, 0, 0.2076], ["B", "6i", 0.3868, 0.7736, 0]], "relaxed_in": "r²SCAN", "starting_structure": "a calculated one from the Materials Project"}, "ground_state": {"method": "r²SCAN", "program": "dft", "energy_above_hull_meV_per_atom": 0, "magnetic_order": "none"}, "notes_on_the_results": {"notes": ["Its heat of solution on B is −0.25 eV, counted from O₂ molecules, so dissolving it gives off heat. That is for the growth of the host that favours the solute most, with a chemical potential, counted from the element at 0 K, of −0.82 eV for B, in equilibrium with solid Mg₃Ni₇B₂ (structure by analogy) and solid Mg₃Ni₂₀B₆ from the Materials Project. At saturation the heat on B is 5.14 eV, with chemical potentials, counted from the elements at 0 K, of −5.19 eV for O and −0.62 eV for B, in equilibrium with solid Ni₂B from the Materials Project, solid MgO from the Materials Project and solid Mg₂Ni₂₁B₆ from Alexandria. That heat depends on how stable solid Mg₂Ni₂₁B₆ really is, for which only a predicted structure was used. The higher the heat at saturation, the less dissolves there. The other elements' sites weren't calculated, and may be cheaper.", "Relaxing moves the nearest atoms: 1 B by 0.17 Å outwards; 6 Ni by up to 0.18 Å outwards. The O ends 0.91 Å off the site, and as nearest neighbours has 1 B at 1.41 Å. By the cell's stress and the host's bulk modulus, each atom of O would swell the crystal by 5.9 Å³, or 60% of a mean atom's volume. For the fixed cell's strain, 0.02 eV has been taken off its energy there. For a large misfit, larger cells changed the heats by up to 0.2 eV in our three tests, and may change them by more. This state has no moments, and no run started with one on the solute.", "No site between the atoms was calculated. The cell was relaxed again after the O had been pushed 0.3 Å off its place, so that no symmetry could hold it. That lowered the cell's energy by 0.08 eV for the lone O on B, and the results above are for that form. A lower form may still have been missed. Zero-point motion and the entropy of vibrations are left out."]}, "run_times": {"this_property": ["Choice of a supercell: 3 s on 16 vCPUs (AMD EPYC).", "r²SCAN single point, 7 runs: from 24 s (18 atoms, 768 k-points) to 4.8 min (72 atoms, 192 k-points) on 16 vCPUs (AMD EPYC), summing to 14 min.", "r²SCAN relaxation in a fixed cell, 4 runs (72 atoms, 3×3×3 k-mesh): from 55 s (4 steps) to 1.7 min (6 steps) on 16 vCPUs (AMD EPYC), summing to 5.4 min.", "Together these used 5.1 vCPU-hours.", "Its runs, timed or not, include those on the perfect crystal, but not any shared ones behind its elements' energies and its competing phases."]}}